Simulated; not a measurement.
{"formula": "Cu2NiF5", "space_group": "Cmcm", "property": "phonon spectrum", "method": {"name": "harmonic phonons by finite displacements in r²SCAN+U", "program": "The DFT code for the forces and phonopy 4.13 for the interpolation, with our own scripts for the force constants and sums", "known_error": "In our tests on crystals that r²SCAN makes magnetic metals, the highest optical frequency at Γ, without any longitudinal shift, was typically 4% from the measured one and at worst 19% (12 crystals), but it gave a stable ferromagnet (hcp Co) a large imaginary mode in two programs."}, "notes": ["The force constants are from frozen waves at 6 distinct wavevectors, on a superlattice that is at least 7 Å across. The softest waves were calculated again with more k-points.", "The electrons are smeared by 0.15 eV, which weakens any anomaly that comes from the Fermi surface.", "On a superlattice under 10 Å across the displacements may be off by 5% or more, since it has few of the long waves on which they rest.", "The sums over the modes are given whether or not the crystal survives to each temperature, and leave out anharmonicity, thermal expansion, the electrons' part and the spins' part.", "The k-points can move a metal's low modes far: in our tests a denser mesh raised one by half in one metal, and made a large imaginary one real in another.", "An instability that the Fermi surface causes between the calculated wavevectors could be missed, as could a weak one to a uniform strain.", "The Debye temperature is that of a Debye spectrum with the same mean frequency, and can lie far from the usual one, which rests on the sound waves.", "The dispersion's lines are in the reciprocal axes of the conventional cell, and run from Γ up to the wave that doubles the primitive cell. A point with * is interpolated, which is least sure for the lowest branches, and can make a real mode imaginary. On a superlattice under 10 Å across, a low mode with * can be off by half or more, as one was in our test of HfVGe.", "Wavevectors q are in the reciprocal axes of the conventional cell. After ≡ comes the shortest equivalent one.", "The remaining notes are on the crystal's structure and ground state.", "r²SCAN+U can choose the wrong magnetic order, or give one to a crystal that really has none."], "caution": "Some of these results are doubtful; see the notes after them.", "values": {"has_imaginary_modes": false, "highest_frequency_cm-1": 505, "optical_frequencies_at_gamma_cm-1": [48, 49, 74, 76, 83, 92, 96, 108, 122, 124, 138, 141, 142, 143, 155, 160, 168, 177, 183, 184, 200, 219, 231, 235, 241, 249, 264, 285, 298, 324, 340, 346, 349, 350, 361, 369, 370, 399, 401, 412, 435, 436, 460, 469, 499], "frequencies_at_zone_boundary_cm-1": {"q = (0, 0, 1/2)": [30, 30, 38, 38, 64, 64, 83, 83, 91, 91, 115, 115, 132, 132, 142, 142, 148, 148, 165, 165, 181, 181, 184, 184, 221, 221, 237, 237, 260, 260, 295, 295, 332, 332, 347, 347, 357, 357, 370, 370, 400, 400, 429, 429, 436, 436, 490, 490], "q = (1, 0, 0) ≡ (0, 1, 0)": [32, 43, 53, 82, 82, 87, 88, 89, 89, 105, 114, 119, 123, 123, 137, 140, 142, 144, 146, 160, 176, 187, 194, 212, 214, 223, 224, 253, 260, 273, 287, 293, 331, 338, 339, 340, 363, 369, 370, 377, 398, 402, 413, 435, 437, 457, 462, 499], "q = (1, 0, 1/2) ≡ (0, 1, 1/2)": [42, 42, 59, 59, 88, 88, 89, 89, 96, 96, 122, 122, 126, 126, 128, 128, 146, 146, 165, 165, 183, 183, 190, 190, 222, 222, 233, 233, 265, 265, 300, 300, 328, 328, 347, 347, 366, 366, 370, 370, 400, 400, 427, 427, 436, 436, 489, 489], "q = (1/2, 1/2, 0)": [64, 69, 79, 86, 87, 90, 91, 108, 114, 121, 127, 129, 130, 132, 142, 148, 178, 181, 185, 188, 196, 196, 197, 199, 220, 225, 234, 236, 267, 268, 282, 291, 302, 308, 314, 317, 318, 331, 335, 339, 345, 359, 413, 413, 436, 464, 482, 505], "q = (1/2, 1/2, 1/2)": [73, 73, 79, 79, 83, 83, 105, 105, 115, 115, 127, 127, 138, 138, 151, 151, 176, 176, 182, 182, 195, 195, 200, 200, 222, 222, 233, 233, 263, 263, 293, 293, 307, 307, 313, 313, 327, 327, 336, 336, 351, 351, 412, 412, 446, 446, 498, 498]}, "dispersion_cm-1": {"(ζ, 0, 0)": {"ζ = 0": [0, 0, 0, 48, 49, 74, 76, 83, 92, 96, 108, 122, 124, 138, 141, 142, 143, 155, 161, 168, 177, 183, 183, 200, 219, 231, 235, 241, 249, 264, 285, 298, 324, 340, 346, 349, 350, 361, 369, 370, 399, 401, 412, 435, 436, 460, 469, 499], "ζ = 1/2*": [73, 74, 75, 81, 88, 90, 103, 105, 112, 114, 119, 129, 132, 133, 141, 157, 173, 183, 184, 187, 191, 199, 199, 204, 218, 226, 234, 236, 267, 268, 284, 287, 303, 308, 311, 318, 320, 331, 334, 339, 347, 359, 412, 413, 436, 464, 482, 505], "ζ = 1": [32, 43, 53, 82, 82, 87, 88, 89, 89, 105, 114, 119, 123, 123, 137, 140, 142, 144, 146, 160, 176, 187, 194, 212, 214, 223, 224, 253, 260, 273, 287, 293, 331, 338, 339, 340, 363, 369, 370, 377, 398, 402, 413, 435, 437, 457, 462, 499]}, "(0, ζ, 0)": {"ζ = 0": [0, 0, 0, 48, 49, 74, 76, 83, 92, 96, 108, 122, 124, 138, 141, 142, 143, 155, 161, 168, 177, 183, 183, 200, 219, 231, 235, 241, 249, 264, 285, 298, 324, 340, 346, 349, 350, 361, 369, 370, 399, 401, 412, 435, 436, 460, 469, 499], "ζ = 1/2*": [21, 30, 52, 61, 68, 81, 83, 84, 91, 92, 109, 123, 126, 128, 134, 139, 141, 150, 159, 167, 177, 186, 186, 205, 224, 225, 228, 246, 255, 268, 286, 297, 324, 338, 343, 345, 360, 368, 369, 370, 399, 401, 412, 435, 437, 458, 466, 499], "ζ = 1": [32, 43, 53, 82, 82, 87, 88, 89, 89, 105, 114, 119, 123, 123, 137, 140, 142, 144, 146, 160, 176, 187, 194, 212, 214, 223, 224, 253, 260, 273, 287, 293, 331, 338, 339, 340, 363, 369, 370, 377, 398, 402, 413, 435, 437, 457, 462, 499]}, "(0, 0, ζ)": {"ζ = 0": [0, 0, 0, 48, 49, 74, 76, 83, 92, 96, 108, 122, 124, 138, 141, 142, 143, 155, 161, 168, 177, 183, 183, 200, 219, 231, 235, 241, 249, 264, 285, 298, 324, 340, 346, 349, 350, 361, 369, 370, 399, 401, 412, 435, 436, 460, 469, 499], "ζ = 1/4*": [15, 18, 41, 43, 54, 58, 78, 87, 92, 108, 109, 110, 121, 141, 142, 142, 145, 157, 162, 167, 171, 178, 183, 206, 210, 227, 235, 244, 251, 264, 290, 298, 326, 338, 345, 349, 353, 360, 369, 370, 399, 401, 416, 435, 436, 446, 480, 497], "ζ = 1/2": [30, 30, 38, 38, 64, 64, 83, 83, 91, 91, 115, 115, 132, 132, 142, 142, 148, 148, 165, 165, 181, 181, 184, 184, 221, 221, 237, 237, 260, 260, 295, 295, 332, 332, 347, 347, 357, 357, 370, 370, 400, 400, 429, 429, 436, 436, 490, 490]}}, "density_of_states": {"bin_width_cm-1": 40, "percent_of_modes": [1, 8, 13, 15, 9, 11, 5, 7, 13, 6, 6, 3, 3]}, "mean_frequency_cm-1": 234, "mean_frequency_by_element_cm-1": {"Cu": 157, "Ni": 229, "F": 265}, "debye_temperature_of_the_mean_frequency_K": 448, "widest_gap_cm-1": 10, "branch_groups": [{"branches": 30, "range_cm-1": [0, 273], "kinetic_energy_percent": {"F": 51, "Cu": 35, "Ni": 15}}, {"branches": 12, "range_cm-1": [282, 402], "kinetic_energy_percent": {"F": 81, "Cu": 12}}, {"branches": 6, "range_cm-1": [412, 505], "kinetic_energy_percent": {"F": 86, "Ni": 12}}], "zero_point_energy_meV_per_atom": 43.5, "vibrational_free_energy_meV_per_atom": {"50 K": 43, "100 K": 40, "200 K": 25, "298 K": 1, "600 K": -114, "1000 K": -325}, "vibrational_entropy_J_per_K_mol_atoms": {"50 K": 2.7, "100 K": 8.5, "200 K": 19.5, "298 K": 27.8, "600 K": 44.1, "1000 K": 56.6}, "isochoric_heat_capacity_J_per_K_mol_atoms": {"50 K": 5.3, "100 K": 12.1, "200 K": 19.3, "298 K": 22.0, "600 K": 24.1, "1000 K": 24.6}, "isochoric_specific_heat_at_298_K_J_per_g_K": 0.627, "mean_on_site_force_constant_N_per_m": {"Cu": 124, "Ni": 227, "F": 96}, "rms_displacement_along_one_axis_at_298_K_Å": {"Cu": 0.12, "Ni": 0.102, "F": 0.137}, "rms_displacement_along_one_axis_at_0_K_Å": {"Cu": 0.049, "Ni": 0.043, "F": 0.069}, "rms_displacement_by_axis_at_298_K_Å": {"Cu": {"a": 0.105, "b": 0.132, "c": 0.122}, "Ni": {"a": 0.092, "b": 0.113, "c": 0.098}, "F": {"a": 0.139, "b": 0.141, "c": 0.131}}}, "structure": {"cell": {"a": 3.989, "b": 10.284, "c": 9.996}, "sites": [["Cu", "8f", 0, 0.135, 0.0779], ["Ni", "4c", 0, 0.7948, 0.25], ["F", "4c", 0, 0.2514, 0.25], ["F", "8f", 0, 0.0735, 0.6104], ["F", "8f", 0, 0.3389, 0.5983]], "relaxed_in": "r²SCAN+U (U = 2.4 eV on Ni)", "starting_structure": "a calculated one from the Alexandria database"}, "ground_state": {"method": "r²SCAN+U", "program": "dft", "energy_above_hull_meV_per_atom": 122, "magnetic_order": "antiferromagnetic", "kind_of_order_is_decided_in_this_method": false}, "notes_on_the_results": {"notes": ["The zone's boundary is listed only where a wave doubles the cell. The softest mode there has 48% of its kinetic energy on Cu, 31% on F and 21% on Ni, and moves the atoms mostly along a.", "It's calculated as a metal, without LO–TO splitting, so if the real crystal has a gap, the top of each band of modes may be too low.", "The forces are those of its calculated antiferromagnetic order at 0 K.", "The remaining notes are on the crystal's structure and ground state.", "The magnetic order is undecided, since the lowest states are too close to rank with confidence.", "The crystal comes out as a metal with its U, which suits insulators: a U favours moments, and an order of charges or orbitals that would open a gap can be missed."]}, "run_times": {"this_property": ["r²SCAN+U single point, 91 runs (spin-polarised): from 39 s (16 atoms, 192 k-points) to 10 min (32 atoms, 256 k-points) on 16 vCPUs (Intel Xeon), summing to 5.3 h.", "phonopy, phonon spectrum and thermal properties from given force constants (16 atoms): 2 s on 4 vCPUs (AMD EPYC).", "phonopy, phonon density of states from given force constants (16 atoms): 2 s on 4 vCPUs (AMD EPYC).", "phonopy, phonon dispersion from given force constants (16 atoms): 2 s on 4 vCPUs (AMD EPYC).", "Together these used 84 vCPU-hours."]}}